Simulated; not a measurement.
{"material": "Pt₃Ga on AlGaN₂(000-1)", "family": "contacts to nitride semiconductors", "design": {"semiconductor": "AlGaN2", "face": "(000-1)", "contact": "Pt3Ga"}, "name": "Pt₃Ga on AlGaN₂(000-1)", "semiconductor": "AlGaN2", "semiconductor_face": "(000-1)", "contact": "Pt3Ga", "contact_structure": "relaxed from COD 1523390", "contact_space_group": "P4/mbm", "spin": "none, so any magnetic order is left out", "terminating_element": null, "segregated_element": null, "method": "Periodic cells of alternating semiconductor and contact, each with two interfaces and its own orientation of the contact, which takes the strain. The learned potential PET-MAD chose each cell's endings and arrangement. Our DFT code then relaxed all but the semiconductor's middle in r²SCAN (PAW, 480 eV). A barrier joins r²SCAN's Fermi level to the bulk's HSE06 band edges through the electrostatic potential in that middle, with spin–orbit coupling in the valence edge. It is the named face's, and the interface energy is the mean of that face's and the opposite one's. The interface energy is against the bulk semiconductor and the strained contact, whose strain energy is the learned potential's, at the chemical potentials given, which are in the middle of any range that is left free, and against the pure element for any added atoms. That with no reservoir has each cell at the potentials that favour it least, of those that the two crystals allow with the difference between the two mixed elements held as given. A relaxation has settled once its forces are under 0.12 eV/Å and the next step promises under 0.03 eV, or once they are under 0.35 eV/Å and two steps have gained under 0.03 eV.", "check_against_measurements": {"summary": "This method failed its comparison with measurements on such contacts. Against published electron barriers of 13 contacts on GaN and AlN, it was 1.16 eV off (root mean square), though studies of n-type and p-type layers differ by more than that among themselves. Within one study, the difference between two contacts was 1.00 eV off, which is worse than the 0.42 eV of predicting none. AlGaN₂, BN, most compounds and interface energies are unchecked. That comparison came before the search was made to favour stoichiometric faces, and a rerun of most of its cases was still worse than predicting none. The calculated gaps of GaN and AlN are 3.15 and 5.61 eV, against a measured 3.43 (Liu et al., MRS Proceedings) and 6.02 (Physical Review B 82, 075208, 2010). So these values are this method's, and aren't known to be a real contact's.", "properties": {}}, "notes": ["with one cell, the barrier is that of the arrangement found, and another search could give a different one", "across this face the ordered alloy is a stack of pure planes, and each face is tried with only three of its four endings, so which parent compound's layer the contact meets, and a surplus of up to a plane, needn't be a preference", "on this polar face the barrier is rough, as the potential's slope in the semiconductor's middle is followed in a straight line to the face", "every interface is clean and at 0 K; the search lets the outer 3 to 4 Å of each crystal mix, which for a reactive metal can take up most or all of the contact, as that may be only 11 Å thick", "the search is short and can miss the lowest arrangement, and the barriers have no image lowering or band bending", "the k-mesh is shifted to leave out the zone's centre, so states at a band's very edge aren't sampled; a negative barrier means that the Fermi level lies in the band, and its size is rough", "VASP supplied the band edges' small steps from the k-mesh to the true extrema, and the spin–orbit shift", "the two mixed elements' chemical potentials differ as the energies of formation of AlN and GaN do, or as nearly as the contact allows", "in choosing the cells, any more or less N than a stoichiometric face has was priced at whichever end of the semiconductor's range of chemical potentials favours it least", "AlGaN₂ is an ordered crystal, which stands for the alloy with equal parts", "the search could add or remove outer atoms, so the element that meets the contact needn't be the one that usually ends this face"], "electron_barrier_eV": 2.49, "hole_barrier_eV": 1.69, "hse06_band_gap_eV": 4.18, "interface_energy_J_per_m2": 1.26, "interface_energy_with_no_reservoir_J_per_m2": 1.46, "values_are": "means over the cells", "cells_without_a_result": 0, "barrier_standard_error_eV": 0.27, "barrier_standard_error_is": "from the 0.27 eV by which such a contact's cells usually scatter", "chemical_potentials_against_the_elements_eV": {"Al": -2.6, "Ga": -0.65, "N": -0.65, "Pt": -0.43}, "cells": [{"contact_face": "(101)", "contact_strains_percent": [-0.9, -2.1], "area_angstrom2": 51.4, "formula": "Al30Ga39N54Pt39", "electron_barrier_eV": 2.49, "hole_barrier_eV": 1.69, "interface_energy_J_per_m2": 1.26, "rough_electron_barrier_at_the_opposite_face_eV": 2.3, "k_mesh": [6, 4, 1], "largest_force_eV_per_angstrom": 0.065, "relaxation_settled": true, "thickest_mixed_layer_angstrom": 0.0, "contact_atoms": 53, "contact_atoms_over_3.6_angstrom_from_the_semiconductors": 37, "structure_from_the_learned_potential": {"lattice_angstrom": [[4.718, 2.724, 0.0], [-4.718, 8.172, 0.0], [1.977, -2.473, 39.144]], "species": ["Pt", "Pt", "Pt", "Pt", "Pt", "Ga", "Pt", "Ga", "Ga", "Ga", "Pt", "Pt", "Pt", "Pt", "Pt", "Pt", "Al", "Al", "Al", "Al", "Al", "Al", "N", "N", "N", "N", "N", "N", "Ga", "Ga", "Ga", "Ga", "Ga", "Ga", "N", "N", "N", "N", "N", "N", "Al", "Al", "Al", "Al", "Al", "Al", "N", "N", "N", "N", "N", "N", "Ga", "Ga", "Ga", "Ga", "Ga", "Ga", "N", "N", "N", "N", "N", "N", "Al", "Al", "Al", "Al", "Al", "Al", "N", "N", "N", "N", "N", "N", "Ga", "Ga", "Ga", "Ga", "Ga", "Ga", "N", "N", "N", "N", "N", "N", "Al", "Al", "Al", "Al", "Al", "Al", "N", "N", "N", "N", "N", "N", "Ga", "Ga", "Ga", "Ga", "Ga", "Ga", "N", "N", "N", "N", "N", "N", "Al", "Al", "Al", "Al", "Al", "Al", "N", "N", "N", "N", "N", "N", "Ga", "Ga", "Ga", "Pt", "Pt", "Pt", "Pt", "Pt", "Pt", "Pt", "Pt", "Ga", "Pt", "Ga", "Pt", "Ga", "Pt", "Pt", "Pt", "Pt", "Ga", "Pt", "Pt", "Ga", "Pt", "Pt", "Pt", "Pt", "Ga", "Pt", "Pt", "Ga", "Pt", "Pt", "Pt", "Pt", "Ga", "Pt"], "cartesian_positions_angstrom": [[-1.443, 9.426, -15.56], [0.711, 2.223, -15.363], [0.883, 4.944, -15.342], [0.677, 7.712, -15.318], [-1.571, 3.751, -15.323], [-1.475, 6.341, -15.277], [-3.574, 7.679, -15.195], [3.138, 3.745, -15.172], [1.583, 6.358, -13.138], [1.586, 0.995, -13.152], [-1.014, 7.862, -12.956], [4.127, 2.384, -12.931], [-0.608, 5.125, -12.898], [1.598, 3.489, -12.898], [-0.91, 2.403, -12.888], [-3.15, 6.124, -12.871], [-1.542, 8.141, -10.524], [4.682, 2.711, -10.509], [1.583, 2.766, -10.499], [-0.035, 5.434, -10.494], [-1.542, 2.692, -10.49], [-3.133, 5.482, -10.487], [1.574, 0.908, -9.996], [1.575, 6.351, -9.978], [-0.004, 9.079, -9.887], [0.001, 3.63, -9.875], [-1.568, 6.358, -9.852], [3.148, 3.627, -9.853], [1.574, 0.906, -7.974], [1.573, 6.354, -7.962], [-0.002, 9.08, -7.927], [0.001, 3.631, -7.916], [-1.572, 6.358, -7.908], [3.148, 3.629, -7.907], [1.571, 2.71, -7.279], [1.569, 8.161, -7.281], [-4.704, 8.174, -7.28], [0.011, 5.451, -7.276], [3.137, 5.453, -7.277], [-1.582, 8.181, -7.279], [1.573, 8.167, -5.38], [-1.576, 8.176, -5.38], [3.143, 5.45, -5.378], [0.005, 5.449, -5.377], [0.006, 0.0, -5.38], [1.574, 2.717, -5.379], [0.0, 9.078, -4.813], [-3.146, 9.078, -4.804], [1.572, 6.355, -4.805], [-1.573, 6.356, -4.815], [3.146, 3.631, -4.815], [0.001, 3.63, -4.812], [0.0, 9.08, -2.846], [-3.145, 9.08, -2.846], [1.573, 6.356, -2.846], [-1.573, 6.356, -2.846], [3.145, 3.632, -2.846], [0.0, 3.632, -2.846], [1.573, 8.172, -2.178], [-1.573, 8.172, -2.178], [3.145, 5.448, -2.178], [0.0, 5.448, -2.178], [0.0, 0.0, -2.178], [1.573, 2.724, -2.178], [1.573, 8.172, -0.286], [-1.573, 8.172, -0.286], [3.145, 5.448, -0.286], [0.0, 5.448, -0.286], [0.0, 0.0, -0.286], [1.573, 2.724, -0.286], [0.0, 9.08, 0.286], [-3.145, 9.08, 0.286], [1.573, 6.356, 0.286], [-1.573, 6.356, 0.286], [3.145, 3.632, 0.286], [0.0, 3.632, 0.286], [0.0, 9.08, 2.252], [-3.145, 9.08, 2.252], [1.573, 6.356, 2.252], [-1.573, 6.356, 2.252], [3.145, 3.632, 2.252], [0.0, 3.632, 2.252], [1.573, 8.172, 2.919], [-1.573, 8.172, 2.919], [3.145, 5.448, 2.919], [0.0, 5.448, 2.919], [0.0, 0.0, 2.919], [1.573, 2.724, 2.919], [1.572, 8.174, 4.81], [-1.572, 8.174, 4.811], [3.146, 5.448, 4.812], [-0.0, 5.449, 4.813], [0.003, -0.0, 4.815], [1.574, 2.721, 4.812], [-0.002, 9.078, 5.396], [-3.142, 9.076, 5.398], [1.571, 6.362, 5.379], [-1.578, 6.361, 5.388], [3.146, 3.627, 5.38], [0.003, 3.631, 5.379], [-1.578, 6.37, 7.349], [3.142, 3.623, 7.339], [1.569, 6.369, 7.336], [-0.004, 9.077, 7.359], [0.005, 3.627, 7.342], [-3.139, 9.076, 7.369], [-0.008, 5.455, 7.978], [3.136, 5.444, 7.968], [1.576, 2.719, 8.018], [-0.003, 10.889, 8.019], [-3.143, 5.462, 8.035], [-1.565, 8.173, 8.07], [0.011, 5.442, 9.86], [3.122, 5.463, 9.852], [0.001, 0.011, 9.904], [-3.126, 5.445, 9.93], [1.561, 2.718, 9.931], [-1.566, 8.172, 9.982], [-0.028, 3.628, 10.34], [1.557, 6.366, 10.389], [-3.143, 9.077, 10.459], [3.138, 3.634, 10.442], [-1.549, 6.347, 10.526], [0.023, 9.091, 10.539], [3.299, 4.077, 12.326], [-1.126, 6.052, 12.411], [0.274, 9.302, 12.435], [-0.168, 3.621, 12.439], [1.542, 5.94, 12.48], [1.031, 0.88, 12.504], [-0.36, 7.741, 14.282], [-2.74, 6.471, 14.332], [2.099, 4.04, 14.446], [-0.462, 10.54, 14.558], [-0.374, 5.038, 14.728], [-2.58, 9.097, 14.702], [-0.045, 2.302, 14.84], [2.051, 6.598, 14.829], [2.384, 2.462, 16.699], [0.387, 9.167, 16.698], [2.792, 5.171, 16.932], [0.38, 6.571, 16.906], [-2.016, 5.249, 16.96], [-1.972, 7.935, 16.885], [0.306, 3.845, 17.003], [0.211, 0.748, 17.194], [-0.963, 9.621, 18.914], [-1.093, 6.491, 19.168], [1.202, 2.442, 19.209], [1.189, 5.181, 19.195], [-1.188, 3.848, 19.23], [1.142, 7.944, 19.25], [3.536, 3.931, 19.336], [-3.126, 7.92, 19.469], [-0.808, 7.98, 21.248], [1.94, 6.499, 21.433], [4.357, 2.506, 21.457], [1.949, 3.847, 21.518], [-0.435, 2.546, 21.534], [-0.408, 5.285, 21.494], [1.871, 1.231, 21.582], [-2.98, 6.255, 21.761]]}, "structure_relaxed_in_r2scan": {"lattice_angstrom": [[4.718, 2.724, 0.0], [-4.718, 8.172, 0.0], [2.008, -2.44, 39.156]], "species": ["Pt", "Pt", "Pt", "Pt", "Pt", "Ga", "Pt", "Ga", "Ga", "Ga", "Pt", "Pt", "Pt", "Pt", "Pt", "Pt", "Al", "Al", "Al", "Al", "Al", "Al", "N", "N", "N", "N", "N", "N", "Ga", "Ga", "Ga", "Ga", "Ga", "Ga", "N", "N", "N", "N", "N", "N", "Al", "Al", "Al", "Al", "Al", "Al", "N", "N", "N", "N", "N", "N", "Ga", "Ga", "Ga", "Ga", "Ga", "Ga", "N", "N", "N", "N", "N", "N", "Al", "Al", "Al", "Al", "Al", "Al", "N", "N", "N", "N", "N", "N", "Ga", "Ga", "Ga", "Ga", "Ga", "Ga", "N", "N", "N", "N", "N", "N", "Al", "Al", "Al", "Al", "Al", "Al", "N", "N", "N", "N", "N", "N", "Ga", "Ga", "Ga", "Ga", "Ga", "Ga", "N", "N", "N", "N", "N", "N", "Al", "Al", "Al", "Al", "Al", "Al", "N", "N", "N", "N", "N", "N", "Ga", "Ga", "Ga", "Pt", "Pt", "Pt", "Pt", "Pt", "Pt", "Pt", "Pt", "Ga", "Pt", "Ga", "Pt", "Ga", "Pt", "Pt", "Pt", "Pt", "Ga", "Pt", "Pt", "Ga", "Pt", "Pt", "Pt", "Pt", "Ga", "Pt", "Pt", "Ga", "Pt", "Pt", "Pt", "Pt", "Ga", "Pt"], "cartesian_positions_angstrom": [[-1.466, 9.407, -15.547], [0.699, 2.244, -15.364], [0.958, 4.952, -15.288], [0.683, 7.724, -15.316], [-1.542, 3.836, -15.38], [-1.497, 6.387, -15.304], [-3.608, 7.69, -15.185], [3.155, 3.734, -15.218], [1.584, 6.377, -13.131], [1.579, 0.986, -13.138], [-1.024, 7.873, -12.964], [4.128, 2.413, -12.931], [-0.6, 5.15, -12.924], [1.607, 3.452, -12.898], [-0.955, 2.42, -12.925], [-3.13, 6.128, -12.864], [-1.542, 8.132, -10.526], [4.681, 2.707, -10.508], [1.589, 2.762, -10.498], [-0.041, 5.431, -10.504], [-1.545, 2.68, -10.506], [-3.132, 5.478, -10.482], [1.575, 0.903, -9.99], [1.573, 6.344, -9.98], [-0.004, 9.073, -9.884], [-0.002, 3.625, -9.886], [-1.568, 6.353, -9.841], [3.151, 3.624, -9.839], [1.575, 0.903, -7.981], [1.574, 6.35, -7.973], [-0.002, 9.077, -7.929], [-0.0, 3.628, -7.928], [-1.57, 6.355, -7.909], [3.148, 3.627, -7.908], [1.569, 2.707, -7.276], [1.569, 8.156, -7.276], [-4.702, 8.171, -7.274], [0.013, 5.446, -7.272], [3.138, 5.454, -7.272], [-1.582, 8.18, -7.272], [1.571, 8.165, -5.382], [-1.576, 8.175, -5.38], [3.142, 5.45, -5.38], [0.006, 5.447, -5.38], [0.007, -0.001, -5.381], [1.571, 2.716, -5.382], [0.0, 9.078, -4.808], [-3.145, 9.078, -4.8], [1.573, 6.354, -4.8], [-1.573, 6.354, -4.811], [3.146, 3.629, -4.812], [0.0, 3.63, -4.807], [0.0, 9.08, -2.846], [-3.145, 9.08, -2.846], [1.573, 6.356, -2.846], [-1.573, 6.356, -2.846], [3.145, 3.632, -2.846], [0.0, 3.632, -2.846], [1.573, 8.172, -2.178], [-1.573, 8.172, -2.178], [3.145, 5.448, -2.178], [0.0, 5.448, -2.178], [0.0, 0.0, -2.178], [1.573, 2.724, -2.178], [1.573, 8.172, -0.286], [-1.573, 8.172, -0.286], [3.145, 5.448, -0.286], [0.0, 5.448, -0.286], [0.0, 0.0, -0.286], [1.573, 2.724, -0.286], [0.0, 9.08, 0.286], [-3.145, 9.08, 0.286], [1.573, 6.356, 0.286], [-1.573, 6.356, 0.286], [3.145, 3.632, 0.286], [0.0, 3.632, 0.286], [0.0, 9.08, 2.252], [-3.145, 9.08, 2.252], [1.573, 6.356, 2.252], [-1.573, 6.356, 2.252], [3.145, 3.632, 2.252], [0.0, 3.632, 2.252], [1.573, 8.172, 2.919], [-1.573, 8.172, 2.919], [3.145, 5.448, 2.919], [0.0, 5.448, 2.919], [0.0, 0.0, 2.919], [1.573, 2.724, 2.919], [1.571, 8.174, 4.812], [-1.574, 8.173, 4.813], [3.146, 5.448, 4.814], [-0.001, 5.449, 4.815], [0.003, -0.002, 4.817], [1.574, 2.72, 4.814], [-0.002, 9.076, 5.395], [-3.142, 9.075, 5.398], [1.572, 6.362, 5.377], [-1.577, 6.361, 5.387], [3.147, 3.627, 5.377], [0.004, 3.631, 5.377], [-1.578, 6.369, 7.35], [3.144, 3.621, 7.339], [1.57, 6.368, 7.338], [-0.002, 9.075, 7.361], [0.006, 3.625, 7.34], [-3.137, 9.074, 7.37], [-0.007, 5.452, 7.97], [3.138, 5.442, 7.96], [1.578, 2.719, 8.011], [-0.0, 10.888, 8.014], [-3.142, 5.459, 8.028], [-1.563, 8.171, 8.065], [0.009, 5.433, 9.855], [3.125, 5.461, 9.846], [0.004, 0.01, 9.904], [-3.127, 5.438, 9.928], [1.563, 2.721, 9.926], [-1.567, 8.168, 9.984], [-0.027, 3.623, 10.343], [1.555, 6.354, 10.377], [-3.144, 9.08, 10.454], [3.141, 3.635, 10.44], [-1.547, 6.34, 10.521], [0.025, 9.088, 10.541], [3.325, 4.078, 12.326], [-1.122, 6.052, 12.405], [0.288, 9.298, 12.433], [-0.161, 3.649, 12.462], [1.571, 5.93, 12.455], [1.058, 0.899, 12.5], [-0.343, 7.715, 14.247], [-2.744, 6.486, 14.308], [2.083, 4.07, 14.43], [-0.497, 10.534, 14.504], [-0.404, 5.016, 14.753], [-2.566, 9.076, 14.708], [-0.029, 2.292, 14.841], [2.006, 6.604, 14.828], [2.359, 2.474, 16.691], [0.331, 9.155, 16.632], [2.777, 5.177, 16.934], [0.327, 6.496, 16.991], [-2.126, 5.271, 16.924], [-1.975, 7.936, 16.893], [0.299, 3.851, 17.002], [0.196, 0.737, 17.18], [-0.937, 9.615, 18.9], [-1.088, 6.514, 19.174], [1.224, 2.448, 19.231], [1.315, 5.179, 19.287], [-1.123, 3.94, 19.159], [1.164, 7.935, 19.277], [3.561, 3.924, 19.321], [-3.13, 7.939, 19.476], [-0.786, 7.974, 21.259], [1.932, 6.516, 21.482], [4.335, 2.512, 21.466], [1.903, 3.776, 21.612], [-0.526, 2.544, 21.46], [-0.42, 5.273, 21.502], [1.879, 1.21, 21.604], [-2.967, 6.294, 21.758]]}}], "notes_on_the_results": {"notes": ["the search could add or remove atoms at the chemical potentials given, as if from a reservoir, and the interface energy includes what that gained; had the two crystals been their only source, with pure elements left over or the alloy's proportions shifted, the same cells would give 1.46 J/m², or less if those elements reacted in turn"]}, "run_times": ["structure search with the learned potential PET-MAD (162 atoms): 665 s on 16 vCPUs (AMD EPYC).", "r²SCAN relaxation in our DFT code (162 atoms): 267 s on 16 vCPUs (Intel Xeon).", "r²SCAN single point in our DFT code (162 atoms): 2,018 s on 16 vCPUs (Intel Xeon)."]}